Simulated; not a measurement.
{"formula": "YRh2Sn", "space_group": "P4/mmm", "property": "orbital make-up of the electronic states", "method": {"name": "r²SCAN, with Löwdin's projections of the states", "program": "our DFT code", "known_error": "In our tests on 61 crystals, our DFT code and VASP agreed within 0.05 eV on a centre and 1 point on a share nine times in ten, but another choice of orbitals often changes a share by 10 to 60% of itself, and typically moves a centre by 0.1 eV, or by 0.3 for an early metal's d and 0.7 for a metal's p."}, "notes": ["Our DFT code projects the states on free atoms' orbitals, made orthogonal by Löwdin's method, and our own script averages over energy, so counts and shares are approximate.", "A shell's centre is the mean energy of the middle 80% of its filled states, over all its element's atoms, and its marks are the means around their 10% and 90% points. Its count includes its share of the bonds, so a formally empty shell has one too.", "Energies are from the Fermi level, and states are counted down to −12 eV, or −17 for Y 4d, Sn 5s and Sn 5p. A shell may have gaps between its marks, so its centre is a mean and needn't be a level. Weight in a distant band can pull a mark far out, and the centre too.", "Densities of states are of both spins, and are converged to about 5%, except beside narrow peaks and in dips. Those at the Fermi level are averaged over about 0.1 eV, so beside a steep edge they take in its tail.", "The rest of the states lies in shells that aren't named, such as most elements' outer s, or in no orbital, as between the atoms. Most metals' empty p shells aren't projected on, so their neighbours' counts and shares take in part of that weight.", "The d shell of Y is wide enough to take in part of the neighbours' states, so its weight in the filled states and at the Fermi level can be too high.", "These states are calculated without spin–orbit coupling, which would split Sn 5p."], "caution": "The crystal's structure or ground state is in some doubt; see the notes after the results.", "structure": {"cell": {"a": 4.475, "c": 3.614}, "sites": [["Y", "1a", 0, 0, 0], ["Rh", "2e", 0, 0.5, 0.5], ["Sn", "1c", 0.5, 0.5, 0]], "relaxed_in": "r²SCAN", "starting_structure": "a calculated one from the Open Quantum Materials Database"}, "values": {"filled_shells": {"Y 4d": {"electrons_per_atom": 2.1, "centre_eV": -3.41, "lower_mark_eV": -6.4, "upper_mark_eV": -1.3}, "Rh 4d": {"electrons_per_atom": 8.4, "centre_eV": -2.83, "lower_mark_eV": -4.3, "upper_mark_eV": -1.6}, "Sn 5s": {"electrons_per_atom": 1.3, "centre_eV": -8.51, "lower_mark_eV": -9.6, "upper_mark_eV": -3.6}, "Sn 5p": {"electrons_per_atom": 2.7, "centre_eV": -3.89, "lower_mark_eV": -5.5, "upper_mark_eV": -1.3}}, "states_at_the_fermi_level_per_eV_per_atom": 0.56, "mean_states_per_eV_per_atom_in_ranges_from_the_fermi_level": {"−1.5 to 0 eV": 0.36, "−0.3 to 0 eV": 0.4, "0 to 0.3 eV": 0.86, "0 to 1.5 eV": 0.58}, "shares_at_the_fermi_level_percent": {"Rh 4d": 51, "Sn 5p": 18, "Y 4d": 13, "Sn 5s": 4, "the rest": 14}, "states_at_the_fermi_level_per_eV_per_atom_of_its_element": {"Y 4d": 0.28, "Rh 4d": 0.56, "Sn 5s": 0.095, "Sn 5p": 0.41}}, "ground_state": {"method": "r²SCAN", "program": "our DFT code", "energy_above_hull_meV_per_atom": 42, "magnetic_order": "none"}, "notes_on_the_results": {"notes": ["Within 1.5 eV of the Fermi level the density of states, per eV and atom and averaged over about 0.1 eV, is highest (0.97) at +0.15 eV. It stays above half of that from −0.03 to +0.72 eV. Within 1.5 eV of the Fermi level it is lowest (0.20) at −0.75 eV.", "The remaining notes are on the crystal's structure and ground state.", "The crystal lies 42 meV per atom above another structure of this formula, one from OQMD in space group I4/mmm."]}, "run_times": {"this_property": ["Our DFT code, r²SCAN single point with density of states (4 atoms, 640 k-points, 4,050-point k-mesh for the density of states): 32 s on 4 vCPUs (Intel Xeon)."]}}